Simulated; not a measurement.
{"formula": "Si2Te3S", "space_group": "Cm", "property": "effective masses", "method": {"name": "r²SCAN+rVV10 without spin–orbit coupling or phonons, as the bare bands' conductivity masses, averaged over each edge's carriers at 300 K", "program": "The DFT code and BoltzTraP2 26.3.1", "known_error": "In our tests against HSE06 with spin–orbit coupling, r²SCAN's mean masses were 8% off for the electrons of 12 semiconductors and 13% off for the holes of nine, which were mostly too light."}, "notes": ["A carrier's mass is the harmonic mean over directions.", "The distance to the next band is the least at one k-point, among the states within 0.1 eV of the edge.", "Coordinates of k are in the reciprocal axes of the conventional cell.", "The remaining notes are on the crystal's structure and ground state.", "Without spin–orbit coupling, a narrow gap in r²SCAN+rVV10 of a compound of Sb, Te, Hg or Tl can be too wide as well as too narrow."], "structure": {"cell": {"a": 11.691, "b": 6.172, "c": 6.51, "beta": 122.78}, "sites": [["Si", "4b", 0, 0.2403, 0], ["Te", "2a", 0.1334, 0, 0.366], ["Te", "2a", 0.3617, 0, 0.0793], ["Te", "2a", 0.6263, 0, 0.8925], ["S", "2a", 0.894, 0, 0.717]], "relaxed_in": "r²SCAN+rVV10", "starting_structure": "a calculated one from the Open Quantum Materials Database"}, "values": {"electron_mass_mₑ": 0.53, "electron_masses_by_direction_mₑ": {"at 2° from a": 0.37, "at 2° from the normal to the ab plane": 0.57, "along b": 0.84}, "electron_density_of_states_mass_mₑ": 0.55, "effective_density_of_conduction_states_at_300_K_per_cm3": 1e+19, "conduction_bottom_at": "zone-boundary point k = (1, 0, 0)", "distance_to_the_next_conduction_band_eV": 1.75, "hole_mass_mₑ": 1.4, "hole_masses_by_direction_mₑ": {"along b": 1.1, "at 28° from c": 1.2, "at 28° from the normal to the bc plane": 2.7}, "hole_density_of_states_mass_mₑ": 2.4, "effective_density_of_valence_states_at_300_K_per_cm3": 9.2e+19, "valence_top_at": "near k = (0.73, 0, −0.65)", "distance_to_the_next_valence_band_eV": 0.53}, "ground_state": {"method": "r²SCAN+rVV10", "program": "dft", "energy_above_hull_meV_per_atom": 52, "magnetic_order": "none"}, "run_times": {"this_property": ["r²SCAN+rVV10 single point with band energies (6 atoms, 120 k-points, bands at 86 k-points): 33 s on 4 vCPUs (AMD EPYC).", "r²SCAN+rVV10 single point with band energies, 4 runs (6 atoms, 120 k-points): from 14 s (bands at 248 k-points) to 20 s (bands at 320 k-points) on 16 vCPUs (AMD EPYC), summing to 69 s.", "BoltzTraP2, band interpolation and Boltzmann transport (6 atoms, 2 bands, 586 irreducible k-points): 6 s on 4 vCPUs (Intel Xeon).", "Together these used 21 vCPU-minutes."]}}